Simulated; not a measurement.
{"formula": "Tl2TeCl6", "space_group": "Fm-3m", "property": "large polarons", "method": {"name": "r²SCAN+rVV10, by Fröhlich's model and Feynman's solution of it, from the band masses, the Born charges and the vibrations at Γ, with the response to a field in r²SCAN", "program": "dft", "known_error": "In our tests on six simple semiconductors and halides, the electrons' coupling lay within 20% of the value that follows from measurements in five (listed by Devreese, arXiv:cond-mat/0004497) and was half of it in CuCl (whose measured phonon we took from memory), and holes, edges of d or f bands and compounds of Pb, Bi or Po weren't tested."}, "notes": ["Spin–orbit coupling is left out. Where an edge is made of the levels of Tl or Te, other than s levels, it can change that carrier's mass severalfold, and the other values change with the mass.", "Masses are in electron masses, at the polar phonons' energy from each band edge, and α is the Fröhlich coupling. The model leaves out short-range forces, which can trap a carrier whatever its α.", "The remaining notes are on the crystal's structure and ground state.", "Without spin–orbit coupling, the gap in r²SCAN+rVV10 of a halide of Tl or Pb is typically about 10% too narrow."], "caution": "Some of these results are doubtful; see the notes after them.", "values": {"electron_frohlich_coupling": null, "electron_polaron_binding_meV": null, "electron_polaron_mass_m_e": null, "hole_frohlich_coupling": null, "hole_polaron_binding_meV": null, "hole_polaron_mass_m_e": null, "mean_longitudinal_polar_phonon_meV": null}, "structure": {"cell": {"a": 10.003}, "sites": [["Tl", "8c", 0.25, 0.25, 0.25], ["Te", "4a", 0, 0, 0], ["Cl", "24e", 0.2537, 0, 0]], "relaxed_in": "r²SCAN+rVV10", "starting_structure": "a measured one from the Crystallography Open Database"}, "ground_state": {"method": "r²SCAN+rVV10", "program": "dft", "energy_above_hull_meV_per_atom": 0, "magnetic_order": "none"}, "notes_on_the_results": {"notes": ["A vibration at Γ is imaginary, at 34i cm⁻¹, so the crystal would distort. That vibration's kinetic energy is 100% Cl.", "ε∞ is 4.25. What follows is for the undistorted crystal, and leaves out any vibration that stays imaginary with the long wave's own field. By the others, 1/ε∞ − 1/ε₀, as a mean over directions, is 0.202. The longitudinal polar modes that screen most lie between 7 and 37 meV. One mean stands for them only roughly. Of all this, only ε∞ counts as a value.", "Electrons, at L: the conductivity mass is 0.51, and α uses ⟨√m⟩² = 0.53. Summed over the polar modes, α is 5.14, and with a mean phonon of 13 meV the length √(ħ/2mω) is 23.6 Å. The polaron is bound by 72.0 meV, and its mass is 2.5. None of these numbers for the electrons counts as a value, since the crystal would distort.", "Holes, at X: the conductivity mass is 2.5, and α uses ⟨√m⟩² = 4.8. Summed over the polar modes, α is 15.48, and with a mean phonon of 13 meV the length √(ħ/2mω) is 7.8 Å. The polaron is bound by 367 meV, and its mass is 9100. With the band's anisotropy, the coupling is taken to add to the polaron's mass as α = 21.26 would in a round band. By direction and band, the masses run from about 1.1 to 40 or more, so one mass stands for them only roughly. The polaron's binding and mass are unsure, since so strongly coupled a carrier may well trap itself and hop, which a large polaron's model doesn't describe. None of these numbers for the holes counts as a value, since the crystal would distort."]}, "run_times": {"this_property": ["r²SCAN+rVV10 finite-difference Γ-point phonons with their ground state (9 atoms, 4×4×4 k-mesh): 23 s on 16 vCPUs (AMD EPYC).", "r²SCAN DFPT permittivity and Born charges with their ground state (9 atoms, 4×4×4 k-mesh, further k-points of its own for the field's response): 19 s on 4 vCPUs (AMD EPYC).", "r²SCAN+rVV10 single point with band energies, 2 runs (9 atoms, 4×4×4 k-mesh): 10 s (bands at 35 k-points) and 11 s (bands at 56 k-points) on 4 vCPUs (AMD EPYC).", "Together these used 8.8 vCPU-minutes."]}}